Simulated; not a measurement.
{"formula": "Ti5Al2", "space_group": "C2/m", "property": "Bader charges", "method": {"name": "r²SCAN, with Bader's analysis of the density", "program": "our DFT code", "known_error": "In our tests on over 100 crystals, our DFT code's and VASP's mean charges of an element differed by 0.01 e in the median, and by about 0.3 e at most, in perchlorates, where our DFT code's match a calculation with all the electrons."}, "notes": ["Sites are numbered by element in the order of the structure's list, and are given only where an element's atoms differ by 0.05 e or more.", "A Bader charge is not an oxidation state: in a salt it's usually smaller, and in an alloy it also counts how the atoms share the space.", "Our own script averages the atoms' charges, and gives any maximum of the density on a bond between two like atoms of a non-metal or metalloid to those atoms.", "Electrons between the atoms, as in an electride, count as an atom's unless the density has a maximum there."], "caution": "The crystal's structure or ground state is in some doubt; see the notes after the results.", "structure": {"cell": {"a": 9.408, "b": 3.876, "c": 6.457, "beta": 96.61}, "sites": [["Ti", "2a", 0, 0, 0], ["Ti", "4i", 0.1445, 0, 0.4264], ["Ti", "4i", 0.2819, 0, 0.8568], ["Al", "4i", 0.4284, 0, 0.2874]], "relaxed_in": "r²SCAN", "starting_structure": "a calculated one from the Alexandria database"}, "values": {"mean_charges_e": {"Ti": 0.44, "Al": -1.09}, "charges_of_unlike_sites_e": {"Ti1": 0.33, "Ti2": 0.5, "Ti3": 0.42}, "mean_basin_volumes_Å3": {"Ti": 14.9, "Al": 21.3}}, "ground_state": {"method": "r²SCAN", "program": "our DFT code", "energy_above_hull_meV_per_atom": 39, "magnetic_order": "antiferromagnetic"}, "notes_on_the_results": {"notes": ["The remaining notes are on the crystal's structure and ground state.", "DFT often gives a metal weak moments that the real one lacks, so this one's may not be real.", "In its magnetic order, a distortion strains the crystal by up to 0.3%, which is averaged out in the structure that is given."]}, "run_times": {"this_property": ["Our DFT code, r²SCAN single point with Bader charges (14 atoms, 480 k-points, spin-polarised): 86 s on 16 vCPUs (AMD EPYC)."]}}